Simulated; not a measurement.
{"material": "amorphous SiO₂/largely crystalline HfO₂ with an oxide layer of 75% Zr and 25% Dy", "family": "dipole layers between amorphous silica and largely crystalline hafnia", "design": {"dopant": "Dy", "codopant": "Zr", "share": 75}, "added_cations_1e14_per_cm2": {"Dy": 1.81, "Zr": 5.44}, "method": "Learned potentials made this structure. NEP89 quenched the two films, and PET-MAD relaxed them, and then, with every mass set to 25 u, melted the middle of the stack at 5000 K, held it at 3200 K for 4.5 ps, cooled it to 1400 K in 9 ps and then to 100 K, and relaxed it. r²SCAN in our DFT code at 500 eV (PAW, Γ point, dipole correction) then relaxed it for up to 12 steps, towards 0.12 eV/Å. Atoms tagged 0 stayed where the potentials put them, and those tagged 2 moved as one body. The undoped stacks' and crystalline oxides' values were calculated beforehand in our DFT code, with the same PAW files. A threshold shift is the vacuum step of a blank, which is the same stack with a layer of HfO₂, less this stack's. The learned potential is poor for open 4f shells, so it melted Y in place of Dy, and only the DFT relaxation tells the two apart. There Dy is trivalent, with its 4f electrons held in the core, so their levels are left out of the gap.", "check_against_measurements": "This method missed its check: for six elements, differences between mean shifts were 0.32 V off, where 0.25 was allowed and predicting no change gives 0.44. That supports a large change's direction, and not its size. The other quantities are unchecked. Measured with Dy alone, in other stacks: about −0.25 V from a 1 nm cap, of which an unknown share reached the interface (Van Elshocht et al., Journal of Vacuum Science and Technology B 27, 209, 2009). No measured shift was compared for Zr.", "limits": "There is no silicon channel, gate metal or fixed charge, and the layer was put at the interface by hand. The potentials have no explicit long-range electrostatics. PET-MAD's energies favour large dipoles more than r²SCAN's do, so it probably exaggerates differences between layers. The slab's free faces can set its gap. The melt's height is fixed by an assumed volume for each oxide, which the added thickness mostly repeats.", "note": "This is one small glass. Its step scatters from glass to glass by 0.6 to 1.2 V, depending on the layer, so only the mean of many is a prediction. A state's shares are as our DFT code divides it among the atoms, and another division would give other shares.", "caution": "Some of these results are doubtful; see the notes after them.", "zero_of_the_shifts": "The blank only adds HfO₂ to HfO₂, which should shift nothing, yet its vacuum step lies 0.26 ± 0.05 V from that of the stack with no layer, for an unknown cause. So the zero of these shifts is unsure by about that much, and those from the blank were mostly more negative than the measured ones. This layer's mean shift is negative from the blank and positive from the stack with no layer, so the calculation doesn't show which way it moves a threshold.", "threshold_shift_of_all_cells_V": {"mean": -0.199, "standard_error": 0.063, "cells": 128, "mean_from_the_stack_with_no_layer": 0.065}, "r2SCAN": {"vacuum_step_hafnia_less_silica_eV": -1.221, "slab_gap_eV": 3.916, "highest_filled_state_shares": {"O": 0.95, "Si": 0.01, "Hf": 0.02, "Zr": 0.02, "Dy": 0.0}, "lowest_empty_state_shares": {"O": 0.35, "Si": 0.0, "Hf": 0.17, "Zr": 0.47, "Dy": 0.01}, "threshold_shift_V": -0.272, "largest_force_left_eV_per_angstrom": 0.13, "dopants": {"Dy": {"effective_coordination_number": 5.88, "oxygen_bond_angstrom": 2.309, "share_of_its_oxygens_on_Si": 0.15, "share_of_its_oxygens_on_Hf": 0.77}, "Zr": {"effective_coordination_number": 5.01, "oxygen_bond_angstrom": 2.075, "share_of_its_oxygens_on_Si": 0.18, "share_of_its_oxygens_on_Hf": 0.75}}, "Si_O_Si_bridges": 44, "oxygens_on_one_Si": 8, "O_O_bonds": 0}, "HSE06_on_that_structure": {"vacuum_step_hafnia_less_silica_eV": -1.341, "slab_gap_eV": 5.021}, "structure_from_the_learned_potentials": {"cell_angstrom": [10.5, 10.5, 29.0], "elements": "O Si Si O O Si Si O O Si O O Si O O O O O Si O O O O O O O O O Si O O Si O O O Si Si O O O Si O O O Si O O Si O O Si Si Si O Si O O O O Si O O Si Si Si O Si Si O O O O Hf Hf O Hf Hf O O O Hf Hf O O O O O O O O O O Hf O O O Hf Hf Hf O O O O O O Hf O Hf O O O O O O O O O Hf Hf Hf O O O Hf O O O Hf O O Hf Hf Hf O O Hf O O Hf O O Hf O Hf O O O O Zr O O O Zr Zr O O O Zr Dy O O Zr O Zr O O Dy", "tags": "10001011111010010011000010101010111011110000100001011100011010100010011012111211221212221212222112122111222112121122222121111112121121222211112211111111111111111111111", "positions_angstrom": [[9.924, 0.025, 9.937], [2.773, 7.508, 6.021], [5.548, 6.995, 6.825], [3.584, 1.217, 7.766], [2.591, 2.922, 13.356], [3.217, 6.475, 8.532], [10.4, 4.964, 10.581], [4.383, 4.136, 14.756], [4.742, 10.025, 9.651], [4.651, 9.578, 11.226], [8.343, 2.478, 9.07], [2.497, 7.604, 7.621], [3.02, 4.442, 13.889], [8.548, 8.969, 5.863], [0.393, 4.509, 6.6], [1.355, 0.075, 12.221], [6.854, 7.806, 7.337], [10.115, 5.268, 8.963], [3.918, 0.869, 9.278], [10.205, 8.083, 16.574], [9.142, 8.653, 8.434], [6.147, 5.694, 6.064], [2.276, 0.732, 5.634], [8.913, 0.657, 7.401], [1.467, 4.594, 10.768], [10.33, 0.14, 5.256], [4.547, 0.315, 12.273], [8.212, 4.478, 7.307], [1.949, 9.809, 10.897], [4.796, 1.503, 5.484], [9.446, 3.733, 10.986], [2.027, 4.667, 6.554], [2.945, 6.604, 10.11], [3.188, 8.885, 11.405], [4.862, 2.077, 9.776], [0.05, 9.358, 8.854], [5.373, 3.584, 9.543], [2.487, 0.609, 10.028], [8.397, 9.439, 11.94], [1.571, 0.57, 14.867], [6.69, 4.342, 6.764], [7.545, 0.778, 5.14], [4.416, 7.71, 5.869], [2.776, 3.269, 6.144], [8.532, 0.091, 10.775], [5.593, 3.934, 7.907], [2.401, 5.958, 5.586], [9.656, 5.201, 7.416], [9.346, 6.672, 6.805], [8.299, 1.538, 11.526], [8.824, 0.057, 5.868], [2.975, 5.208, 10.954], [8.85, 5.934, 13.047], [1.085, 8.772, 9.956], [1.202, 10.078, 5.961], [2.55, 5.073, 8.042], [4.798, 6.534, 8.186], [9.964, 5.981, 11.818], [4.198, 4.452, 10.2], [6.364, 1.635, 5.897], [6.718, 3.712, 10.514], [6.475, 1.238, 7.479], [8.14, 2.914, 10.614], [3.366, 1.736, 6.251], [7.773, 1.135, 8.463], [0.888, 9.844, 7.552], [7.138, 8.399, 12.439], [8.456, 7.984, 7.129], [6.737, 3.186, 5.652], [3.344, 5.292, 12.513], [7.396, 0.066, 9.621], [1.851, 8.677, 5.368], [4.596, 0.943, 19.074], [4.603, 2.149, 23.434], [8.098, 5.258, 18.232], [7.944, 1.176, 19.905], [6.262, 10.41, 15.285], [2.852, 1.001, 23.858], [2.974, 7.403, 19.178], [1.194, 9.132, 18.998], [2.85, 10.066, 22.331], [6.355, 10.065, 22.329], [0.142, 0.495, 17.534], [4.602, 3.402, 21.852], [6.277, 8.595, 16.376], [6.355, 8.692, 23.799], [9.853, 8.691, 23.81], [8.114, 8.654, 21.848], [8.492, 9.834, 15.372], [2.85, 6.253, 23.859], [6.29, 7.572, 19.664], [4.603, 0.677, 22.043], [9.85, 4.811, 22.335], [8.102, 5.93, 22.039], [6.354, 1.0, 23.857], [6.711, 8.815, 13.925], [8.085, 6.537, 19.751], [4.602, 7.4, 23.431], [4.845, 2.61, 15.95], [1.094, 8.654, 21.848], [8.105, 3.404, 21.85], [8.459, 2.794, 18.887], [2.822, 5.175, 20.237], [9.784, 1.8, 14.735], [1.102, 0.681, 22.042], [2.849, 4.813, 22.337], [4.601, 5.927, 22.044], [9.775, 9.2, 18.267], [8.114, 7.872, 17.917], [6.354, 3.442, 23.805], [2.576, 2.942, 16.275], [8.105, 0.68, 22.039], [9.867, 3.585, 16.493], [9.874, 0.228, 20.164], [1.101, 3.402, 21.855], [2.848, 8.693, 23.799], [6.352, 6.252, 23.858], [8.105, 2.147, 23.433], [6.352, 4.814, 22.334], [9.879, 4.14, 18.445], [4.604, 8.652, 21.848], [2.539, 7.92, 16.173], [4.807, 5.306, 18.274], [1.01, 7.116, 15.204], [4.4, 0.857, 14.917], [9.793, 7.697, 19.756], [6.42, 5.114, 20.255], [8.104, 7.4, 23.43], [4.499, 2.787, 17.996], [9.848, 3.44, 23.809], [6.407, 3.868, 18.543], [6.497, 9.145, 18.338], [1.099, 7.401, 23.432], [0.928, 5.632, 18.193], [9.849, 6.248, 23.86], [9.853, 10.062, 22.333], [9.852, 0.996, 23.86], [1.1, 5.928, 22.044], [4.603, 6.41, 19.889], [2.729, 0.598, 17.832], [6.324, 10.352, 20.136], [1.224, 0.872, 19.373], [2.852, 3.442, 23.81], [1.102, 2.147, 23.437], [6.664, 3.522, 16.537], [0.779, 8.393, 13.859], [5.789, 0.58, 17.181], [9.276, 6.685, 14.473], [8.203, 7.974, 15.778], [7.64, 6.866, 12.45], [4.524, 9.38, 18.623], [8.116, 10.395, 18.349], [8.323, 3.119, 15.094], [0.84, 1.917, 16.243], [8.384, 4.467, 13.587], [5.896, 8.571, 11.44], [2.97, 0.575, 20.288], [1.128, 6.738, 19.885], [2.769, 4.293, 18.057], [1.019, 2.806, 18.68], [6.873, 1.737, 14.764], [2.786, 9.016, 17.762], [9.848, 5.206, 20.242], [2.951, 1.004, 13.421], [6.147, 2.239, 19.721], [1.898, 5.339, 14.663], [10.267, 10.262, 13.837]]}, "structure_after_r2SCAN": {"cell_angstrom": [10.5, 10.5, 29.0], "elements": "O Si Si O O Si Si O O Si O O Si O O O O O Si O O O O O O O O O Si O O Si O O O Si Si O O O Si O O O Si O O Si O O Si Si Si O Si O O O O Si O O Si Si Si O Si Si O O O O Hf Hf O Hf Hf O O O Hf Hf O O O O O O O O O O Hf O O O Hf Hf Hf O O O O O O Hf O Hf O O O O O O O O O Hf Hf Hf O O O Hf O O O Hf O O Hf Hf Hf O O Hf O O Hf O O Hf O Hf O O O O Zr O O O Zr Zr O O O Zr Dy O O Zr O Zr O O Dy", "tags": "10001011111010010011000010101010111011110000100001011100011010100010011012111211221212221212222112122111222112121122222121111112121121222211112211111111111111111111111", "positions_angstrom": [[9.971, 0.063, 9.895], [2.773, 7.508, 6.021], [5.548, 6.995, 6.825], [3.584, 1.217, 7.766], [2.845, 2.989, 13.275], [3.217, 6.475, 8.532], [10.497, 4.934, 10.526], [4.949, 4.222, 14.371], [4.82, 9.962, 9.461], [4.79, 9.472, 11.025], [8.353, 2.484, 9.047], [2.497, 7.604, 7.621], [3.413, 4.456, 13.858], [8.548, 8.969, 5.863], [0.393, 4.509, 6.6], [1.556, 0.026, 12.202], [6.854, 7.806, 7.337], [10.115, 5.268, 8.963], [4.003, 0.841, 9.237], [10.63, 8.576, 16.099], [9.142, 8.653, 8.434], [6.147, 5.694, 6.064], [2.276, 0.732, 5.634], [8.913, 0.657, 7.401], [1.541, 4.483, 10.71], [10.33, 0.14, 5.256], [4.785, 0.226, 12.055], [8.212, 4.478, 7.307], [2.058, 9.747, 10.856], [4.796, 1.503, 5.484], [9.497, 3.746, 10.947], [2.027, 4.667, 6.554], [2.936, 6.571, 10.102], [3.324, 8.817, 11.26], [4.939, 2.046, 9.759], [0.05, 9.358, 8.854], [5.411, 3.573, 9.544], [2.601, 0.574, 10.029], [8.463, 9.394, 11.811], [2.092, 0.536, 14.763], [6.69, 4.342, 6.764], [7.545, 0.778, 5.14], [4.416, 7.71, 5.869], [2.776, 3.269, 6.144], [8.595, 0.119, 10.757], [5.593, 3.934, 7.907], [2.401, 5.958, 5.586], [9.656, 5.201, 7.416], [9.346, 6.672, 6.805], [8.338, 1.563, 11.5], [8.824, 0.057, 5.868], [3.003, 5.182, 10.944], [9.061, 6.031, 12.884], [1.106, 8.77, 9.942], [1.202, 10.078, 5.961], [2.55, 5.073, 8.042], [4.798, 6.534, 8.186], [10.179, 6.05, 11.684], [4.236, 4.419, 10.222], [6.364, 1.635, 5.897], [6.756, 3.726, 10.505], [6.475, 1.238, 7.479], [8.183, 2.935, 10.59], [3.366, 1.736, 6.251], [7.773, 1.135, 8.463], [0.888, 9.844, 7.552], [7.244, 8.333, 12.243], [8.456, 7.984, 7.129], [6.737, 3.186, 5.652], [3.34, 5.382, 12.498], [7.428, 0.08, 9.628], [1.851, 8.677, 5.368], [5.105, 1.382, 18.73], [5.145, 2.488, 22.975], [8.63, 5.674, 17.727], [8.494, 1.587, 19.485], [6.586, 10.474, 14.905], [3.394, 1.339, 23.399], [3.502, 7.77, 18.755], [1.731, 9.555, 18.582], [3.392, 10.405, 21.872], [6.897, 10.404, 21.87], [0.6, 0.876, 17.178], [5.144, 3.74, 21.394], [6.594, 8.809, 16.192], [6.897, 9.031, 23.34], [10.395, 9.03, 23.352], [8.656, 8.992, 21.389], [8.688, 9.936, 14.961], [3.392, 6.592, 23.401], [6.79, 7.906, 19.306], [5.145, 1.016, 21.584], [10.392, 5.15, 21.876], [8.644, 6.268, 21.581], [6.896, 1.339, 23.398], [6.804, 8.742, 13.729], [8.622, 6.886, 19.325], [5.144, 7.738, 22.972], [5.431, 2.698, 15.589], [1.636, 8.992, 21.389], [8.647, 3.742, 21.392], [9.04, 3.194, 18.473], [3.336, 5.526, 19.749], [10.295, 1.802, 14.47], [1.644, 1.019, 21.583], [3.391, 5.151, 21.879], [5.143, 6.266, 21.586], [10.278, 9.603, 17.903], [8.616, 8.273, 17.636], [6.896, 3.78, 23.346], [3.205, 3.057, 15.838], [8.647, 1.019, 21.58], [10.399, 3.831, 16.009], [10.398, 0.592, 19.735], [1.643, 3.741, 21.396], [3.39, 9.031, 23.34], [6.894, 6.59, 23.399], [8.647, 2.486, 22.974], [6.894, 5.152, 21.876], [10.411, 4.517, 17.917], [5.146, 8.991, 21.389], [3.068, 8.183, 15.92], [5.354, 5.692, 17.766], [1.551, 7.214, 15.209], [4.79, 0.968, 14.582], [10.359, 8.034, 19.339], [6.967, 5.452, 19.794], [8.646, 7.738, 22.972], [5.04, 3.183, 17.589], [10.39, 3.778, 23.35], [6.928, 4.239, 18.078], [6.961, 9.532, 18.062], [1.641, 7.739, 22.973], [1.42, 6.088, 17.593], [10.391, 6.586, 23.401], [10.395, 10.4, 21.874], [10.394, 1.335, 23.401], [1.642, 6.267, 21.585], [5.104, 6.714, 19.425], [3.212, 1.001, 17.471], [6.87, 10.772, 19.761], [1.742, 1.321, 18.975], [3.394, 3.781, 23.351], [1.644, 2.485, 22.978], [7.256, 3.702, 16.154], [1.318, 8.177, 13.646], [6.181, 0.863, 16.82], [9.446, 6.852, 14.26], [8.472, 8.105, 15.563], [7.792, 6.82, 12.232], [4.991, 9.804, 18.425], [8.598, 10.788, 17.942], [8.802, 3.119, 14.77], [1.38, 2.17, 15.865], [8.702, 4.538, 13.394], [6.009, 8.438, 11.224], [3.47, 1.1, 19.907], [1.678, 7.056, 19.43], [3.318, 4.721, 17.284], [1.576, 3.222, 18.129], [7.23, 1.834, 14.469], [3.339, 9.442, 17.402], [10.417, 5.535, 19.754], [3.266, 1.051, 13.202], [6.716, 2.634, 19.279], [2.563, 5.393, 14.952], [10.785, 10.064, 13.99]]}, "notes_on_the_results": {"known_limit": "Where our DFT code holds a lanthanide's 4f shell in the core, it uses pslibrary's PAW files with an added f projector. That projector was set by agreement with VASP, so a repeat in VASP isn't wholly independent. "}, "run_times": ["melt and quench of 2 cells with the learned potential PET-MAD, 64 runs (167 atoms): 2,020 to 5,222 s each on 4 vCPUs (AMD EPYC, Intel Xeon).", "r²SCAN relaxation in our DFT code, 128 runs (167 atoms): 122 to 805 s each on 16 vCPUs (AMD EPYC, Intel Xeon).", "HSE06 single point in our DFT code, 4 runs (167 atoms): 458 to 646 s each on 16 vCPUs (AMD EPYC)."]}